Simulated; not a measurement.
{"formula": "Ca5Se4S", "space_group": "Immm", "property": "lattice thermal conductivity", "of": {"temperature_K": 300}, "method": {"name": "the phonons' Boltzmann equation with three-phonon, four-phonon and isotope scattering, and wave-like tunnelling between branches, on forces from r²SCAN+rVV10", "program": "The DFT code, phono3py 4.13 and FourPhonon 1.3, with our own scripts for the force constants", "known_error": "In our test of r²SCAN near 300 K on 44 crystals that are bonded in three dimensions, it lay typically 13% above single crystals' measured values and 50% above polycrystals', and one in ten was off by a factor of 2."}, "notes": ["Se and S are ordered here on sites with like surroundings, over which a real sample may mix them at random. The conductivity is the ordered model's. Scattering by disorder is left out, so the disordered alloy's may be several times lower, above all where it mixes unlike masses.", "The conductivity is a mean over directions, for the perfect lattice as it is at 0 K, whether or not that survives to this temperature.", "The force constants were fitted to the forces in 128 randomly displaced supercells, with Born charges found by perturbation theory with r²SCAN.", "The strongest bonds set the cubic forces' share, which says little of a loosely held atom.", "The carriers' medians are weighted by the heat that each mode carries, and that of the free path needn't be the product of the other two. These medians follow whichever modes still carry the heat, so more scattering can raise them.", "Branches are counted from the lowest at each wavevector.", "The phonons' mesh has 990 wavevectors, and a listed mode's share of the heat is that of all its equivalent wavevectors together. The modes nearest Γ also stand for the longer waves that the mesh misses, so their shares, and those of the lowest frequencies, depend on the mesh.", "Tunnelling between branches is in the conductivity, and is left out of the shares of the heat and of the medians.", "An element's sites are numbered in the order in which the structure lists them.", "Wavevectors q are in the reciprocal axes of the conventional cell.", "The remaining notes are on the crystal's structure and ground state.", "The gap in r²SCAN+rVV10 is typically 20 to 30% too narrow, by our tests."], "values": {"conductivity_W_per_m_K": 11, "conductivity_by_axis_W_per_m_K": {"a": 12, "b": 13, "c": 8.9}, "isotopically_pure_conductivity_W_per_m_K": 12, "conductivity_in_100_nm_grains_W_per_m_K": 6.2, "conductivity_by_axis_within_one_100_nm_grain_W_per_m_K": {"a": 6.8, "b": 7.4, "c": 4.4}, "frequency_below_which_heat_is_carried_in_100_nm_grains_cm-1": {"50%": 95, "90%": 156}, "percent_of_heat_by_the_lowest_three_branches_in_100_nm_grains": 46, "lattice_thermal_diffusivity_mm2_per_s": 7.3, "isochoric_heat_capacity_MJ_per_m3_K": 1.56, "heat_carriers": {"median_free_path_nm": 45, "median_speed_km_per_s": 2.7, "median_lifetime_ps": 17, "percent_of_heat_capacity_that_carries_half_the_heat": 1.9}, "frequency_below_which_heat_is_carried_cm-1": {"50%": 64, "90%": 128}, "percent_of_heat_by_frequency_cm-1": {"0 to 20": 12, "20 to 40": 23, "40 to 60": 12, "60 to 80": 12, "80 to 100": 14, "100 to 120": 14, "120 to 140": 6, "140 to 160": 2, "160 to 180": 1, "over 180": 4}, "percent_of_heat_by_branch": {"1": 37, "2": 16, "3": 13, "4": 6, "5": 4, "6": 3, "7 to 30": 20}, "modes_that_carry_the_most_heat": [{"branch": 1, "at": "q = (1/15, 1/11, 1/3)", "equivalent_wavevectors": 8, "frequency_cm-1": 26, "speed_km_per_s": 2.8, "lifetime_ps": 280, "percent_of_heat": 3.8}, {"branch": 1, "at": "q = (1/15, 0, 0)", "equivalent_wavevectors": 2, "frequency_cm-1": 15, "speed_km_per_s": 2.9, "lifetime_ps": 760, "percent_of_heat": 3.5}, {"branch": 1, "at": "q = (1/15, 0, 1/3)", "equivalent_wavevectors": 4, "frequency_cm-1": 22, "speed_km_per_s": 2.8, "lifetime_ps": 430, "percent_of_heat": 3.2}, {"branch": 1, "at": "q = (0, 0, 1/3)", "equivalent_wavevectors": 2, "frequency_cm-1": 16, "speed_km_per_s": 2.9, "lifetime_ps": 650, "percent_of_heat": 3.1}, {"branch": 1, "at": "q = (0, 1/11, 0)", "equivalent_wavevectors": 2, "frequency_cm-1": 15, "speed_km_per_s": 2.8, "lifetime_ps": 700, "percent_of_heat": 3.0}, {"branch": 2, "at": "q = (0, 1/11, 0)", "equivalent_wavevectors": 2, "frequency_cm-1": 15, "speed_km_per_s": 2.9, "lifetime_ps": 670, "percent_of_heat": 2.9}, {"branch": 2, "at": "q = (1/15, 0, 1/3)", "equivalent_wavevectors": 4, "frequency_cm-1": 22, "speed_km_per_s": 2.8, "lifetime_ps": 380, "percent_of_heat": 2.8}, {"branch": 1, "at": "q = (1/15, 2/11, 1/3)", "equivalent_wavevectors": 8, "frequency_cm-1": 37, "speed_km_per_s": 2.8, "lifetime_ps": 150, "percent_of_heat": 1.6}], "heat_capacity_weighted_anharmonic_linewidth_percent_of_frequency": 0.81, "cubic_forces_at_classical_thermal_displacements_percent_of_harmonic": 18, "four_phonon_percent_of_heat_carrying_phonons_scattering": 8, "tunnelling_percent_of_conductivity": 2}, "structure": {"cell": {"a": 4.141, "b": 5.866, "c": 20.731}, "sites": [["Ca", "2a", 0, 0, 0], ["Ca", "4i", 0, 0, 0.2008], ["Ca", "4i", 0, 0, 0.4041], ["Se", "4j", 0.5, 0, 0.0995], ["Se", "4j", 0.5, 0, 0.3017], ["S", "2d", 0.5, 0, 0.5]], "relaxed_in": "r²SCAN+rVV10", "starting_structure": "a calculated one from the Alexandria database"}, "ground_state": {"method": "r²SCAN+rVV10", "program": "dft", "energy_above_hull_meV_per_atom": 6, "magnetic_order": "none"}, "notes_on_the_results": {"notes": ["The conductivity would be 11% higher without four-phonon scattering, and unchanged in the relaxation-time approximation.", "Our own correction for the longest sound waves, which phono3py's mesh samples poorly, gives 10% of the conductivity.", "The grains' walls are taken to scatter every phonon. The conductivity in grains includes 0.28 W/(m K) of tunnelling, which was calculated again with the walls' scattering added to the modes' widths. The values by axis within one grain include tunnelling.", "By the fitted force constants, the lowest optical mode at Γ is 82 cm⁻¹, moving the atoms mostly along b, with 71% of its kinetic energy on Se (52% on Se1 and 20% on Se2) and 29% on Ca (21% on Ca3); and the lowest mode of the waves that double the cell, at the zone-boundary point q = (0, 0, 1), is 44 cm⁻¹, moving the atoms mostly along b, with 68% of its kinetic energy on Se (49% on Se2 and 19% on Se1) and 32% on Ca (24% on Ca2). A mode can be low because its atoms are heavy, so these shares needn't show which atom is held most loosely.", "A separate calculation of its harmonic spectrum, by frozen waves, found no imaginary mode at its own wavevectors."]}, "run_times": {"this_property": ["Drawing of randomly displaced supercells: 1 s on 4 vCPUs (AMD EPYC).", "r²SCAN+rVV10 single point, 132 runs: from 6 s (30 atoms, 8 k-points) to 41 s (50 atoms, 24 k-points) on 16 vCPUs (AMD EPYC), summing to 29 min.", "r²SCAN DFPT permittivity and Born charges with their ground state (10 atoms, 64 k-points, further k-points of its own for the field's response): 25 s on 16 vCPUs (AMD EPYC).", "phono3py and FourPhonon, phonon Boltzmann transport with three-phonon scattering and randomly sampled four-phonon processes, after a fit of force constants to given forces (10 atoms, 990 three-phonon q-points): 4.6 min on 16 vCPUs (AMD EPYC).", "Together these used 9.0 vCPU-hours."]}}